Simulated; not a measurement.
{"formula": "SrPdP2O7", "space_group": "Imma", "property": "large polarons", "method": {"name": "r²SCAN, by Fröhlich's model and Feynman's solution of it, from the band masses, the Born charges and the vibrations at Γ", "program": "dft", "known_error": "In our tests on six simple semiconductors and halides, the electrons' coupling lay within 20% of the value that follows from measurements in five (listed by Devreese, arXiv:cond-mat/0004497) and was half of it in CuCl (whose measured phonon we took from memory), and holes, edges of d or f bands and compounds of Pb, Bi or Po weren't tested."}, "caution": "The crystal's structure or ground state is in some doubt; see the notes after the results.", "structure": {"cell": {"a": 5.973, "b": 13.434, "c": 7.449}, "sites": [["Sr", "4a", 0, 0, 0], ["Pd", "4c", 0.25, 0.25, 0.25], ["P", "8h", 0, 0.1437, 0.553], ["O", "4e", 0, 0.25, 0.6533], ["O", "8h", 0, 0.0629, 0.6891], ["O", "16j", 0.2147, 0.1416, 0.4372]], "relaxed_in": "r²SCAN", "starting_structure": "a calculated one from the Materials Project"}, "values": {"electron_frohlich_coupling": null, "electron_polaron_binding_meV": null, "electron_polaron_mass_m_e": null, "hole_frohlich_coupling": null, "hole_polaron_binding_meV": null, "hole_polaron_mass_m_e": null, "mean_longitudinal_polar_phonon_meV": null}, "ground_state": {"method": "r²SCAN", "program": "dft", "energy_above_hull_meV_per_atom": 0, "magnetic_order": "none"}, "notes_on_the_results": {"notes": ["A vibration at Γ is too near zero to tell whether the crystal would distort. It lies at 22i cm⁻¹, and its kinetic energy is 48% O, 28% Pd and 19% Sr. The model can't be solved with that vibration. ε∞, which doesn't depend on the vibrations, is 3.20.", "The remaining notes are on the crystal's structure and ground state.", "The crystal's relaxation began in space group Pnma with 44 atoms in the primitive cell, and ended within 0.03 Å of the higher symmetry of space group Imma.", "In our tests on compounds of Rh, Ir, Pd, Pt or Au with oxygen or a halogen, so narrow a gap in r²SCAN was typically 45 to 65% narrower than HSE06's, which may itself be too wide."]}, "run_times": {"this_property": ["r²SCAN DFPT Γ-point phonons, permittivity and Born charges with their ground state (22 atoms, 96 k-points, further k-points of its own for the field's response): 3.5 min on 16 vCPUs (Intel Xeon).", "r²SCAN single point with band energies, 2 runs (22 atoms, 96 k-points): 14 s (bands at 56 k-points) and 18 s (bands at 105 k-points) on 16 vCPUs (Intel Xeon).", "Together these used 65 vCPU-minutes."]}}